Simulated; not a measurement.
{"property": "formation energy and charge levels of a defect in a 2D semiconductor or insulator", "host": "monolayer MoS₂ (2H)", "formula": "MoS2", "defect": "N on a site of S beside a vacancy on a site of S in the same plane of atoms", "symbol": "N_S–v_S", "series": ["Atoms on a site of S, beside a vacancy on a site of S in the same plane of atoms, in monolayer MoS₂, with what is put in changing", "Monolayers with N on the site of an anion beside a vacancy on the site of an anion in the same plane of atoms, with the host changing"], "method": "Plane-wave PAW DFT in our DFT code, on a free-standing monolayer that repeats only in its plane, with no symmetry and no vibrations. r²SCAN+rVV10 made 71 rough relaxations in a cell of 48 sites at one k-point, from different sites, remade bonds, random moves and net spins, and from the lowest neutral shapes among 120 relaxations in the learned potential PET-MAD and in another. r²SCAN+rVV10 relaxed the lowest few at each charge in the main cell of 108 sites at Γ, and HSE06, which has no dispersion here, relaxed the lowest few of those, and each charge's shape at the next. r²SCAN+rVV10 also tried HSE06's lowest. rev-vdW-DF2 relaxed only r²SCAN+rVV10's lowest, or failing that HSE06's. Each of these three functionals has its own lattice, which is held. Forces were brought under 0.025 eV/Å. The charges from −2 to +2 were tried. The screened hybrid is a single point on HSE06's structure. It is r²SCAN with a share of exact exchange that follows the sheet's calculated screening, from 6% at short range to 100% at long range. Spin–orbit coupling is only in the values that name it, which are single points with any moment along the normal. Each listed charge's lowest state in the main cell was tested by our DFT code's search for lower electronic states. A charged cell is corrected to a lone defect by our own form of the dielectric-slab correction (after Komsa and others, Phys. Rev. X 4, 031044), with r²SCAN+rVV10's static polarisabilities and the far atoms' potentials. The large cell has 243 sites.", "lab_check_and_known_error": "This kind missed its lab check for levels, sites and ionisation energies, and passed it for the type of doping. The levels were measured by tunnelling in Mo and W dichalcogenides on substrates, while these sheets are free, and are themselves uncertain by 0.1 to 0.35 eV. With spin–orbit shifts added, HSE06's one-electron levels missed 21 measured depths by 0.30 eV on average (14% of the gap, against a mark of 10%), mostly by being shallower, and ordered 87% of clearly different pairs rightly. Its charge transition levels missed 12 by 0.29 eV (15%), the screened hybrid's by 0.27 (14%), and both ordered only 55% rightly. HSE06 had the measured type of doping in 24 of 26 cases, and the site, shape or spin in 10 of 14, some of them measured on thicker crystals, and two hosts' ionisation energies missed by 3% on average. Before doubtful measurements were set aside those were 25 of 29, 10 of 15 and, for three hosts, 6%. No formation energy was checked against a measurement. In r²SCAN+rVV10, and mostly in Mo and W dichalcogenides, a cell about twice as large moved formation energies and levels by 0.02 eV on average (under 1% of the mean energy or gap), though a shallow carrier's can move by 0.2. In that functional VASP repeated 49 formation energies to 0.02 eV on average (0.7% of their mean size), and 99 levels to under 0.01 eV (0.3% of the gap). In 59 cases from across this kind, a search with three times the starts found an HSE06 state that was over 0.1 eV lower (4% of a typical gap) at 10 of 195 charges, by up to 0.85 eV, though at none in a Mo or W dichalcogenide.", "definitions": "A defect counts as named while its guests stay near their sites and no other atom leaves its own by most of a bond. Other defects of the same atoms, such as swaps, weren't searched in full. Charge transition levels are thermodynamic, between the lowest shapes and spins found at each charge, and include the weakly screened energy of charging a sheet in vacuum. Of the band gaps, only the screened hybrid's and G₀W₀'s have that energy too, so a level just beyond another method's edge (a negative depth) can be inside a free sheet's gap. The screened hybrid's depths can be a few tenths of an eV too large, as its gap is mostly wider than G₀W₀'s and lacks spin–orbit coupling. A substrate or a dielectric would narrow the gap, and make donors and acceptors shallower. A carrier spreads over the cell if its mean weight on the outer half of the atoms is over 60% of that on all. A charge that is only such a carrier isn't counted, and a method that doesn't hold a charge has no value for its levels. A defect that is positive at mid-gap acts as a donor, and one that is negative as an acceptor, while a neutral one may still be a deep trap. There two charges are given where a level lies within 0.1 eV, and a neutral defect's spread carrier counts as given up. The screening length is 2π times the in-plane polarisability. One-electron levels are Kohn–Sham eigenvalues above that method's valence band, aligned by the far atoms with no charge correction. They're among the ten bands on either side of the last filled one, less those that spread over the cell. Without spin or spin–orbit coupling each holds two electrons. HSE06's solid reservoirs have r²SCAN+rVV10's cells, which are scaled to its own minimum unless they hold layers, chains or molecules. In a limit that is rich in one of the host's elements, the monolayer sets the other's, and no further compound is considered. A method in which the monolayer is unstable against its elements has no such limits. Heights count from the bent sheet, and nearest atoms are in Å from the defect's middle, with z along the normal. Moments are Hirshfeld's. A small v is a vacancy.", "notes": ["N_S–v_S(+1) has opposed moments in HSE06, which favours them, so it may be a broken-symmetry stand-in for the true spin state. Its largest moment is 0.1 μB there, and 0.0 in r²SCAN+rVV10.", "In r²SCAN+rVV10 the level to the charge +2 lies well inside the valence band, and isn't listed.", "In HSE06 the level to the charge -2 lies well inside the conduction band, and isn't listed."], "host_values": {"lattice_constants_Å": {"HSE06": [3.15], "r²SCAN+rVV10": [3.172], "rev-vdW-DF2": [3.17]}, "bonds_in_HSE06_Å": {"Mo–S": [2.39]}, "band_gap_eV": {"HSE06": 2.22, "screened hybrid": 2.75, "r²SCAN+rVV10": 1.77, "rev-vdW-DF2": 1.73, "r²SCAN+rVV10 with spin–orbit coupling": 1.73, "G₀W₀ from r²SCAN, on HSE06's structure": 2.49}, "valence_band_from_the_vacuum_eV": {"HSE06": -6.38, "screened hybrid": -6.66, "r²SCAN+rVV10": -6.16, "rev-vdW-DF2": -6.16, "r²SCAN+rVV10 with spin–orbit coupling": -6.12}, "static_screening_length_in_r²SCAN+rVV10_Å": 42.2, "formation_energy_eV_per_formula_unit": {"HSE06": -2.92, "r²SCAN+rVV10": -2.78, "rev-vdW-DF2": -2.68}}, "formation_energy_when_neutral_eV": {"from N₂ gas and α-S": {"HSE06": 5.07, "r²SCAN+rVV10": 4.75, "rev-vdW-DF2": 4.57, "r²SCAN+rVV10 in the large cell": 4.73}, "on the two limits": "They are lower bounds, since a guest's own compounds with the host's elements may form first, which can raise them by several eV.", "Mo-rich, with N from N₂ gas": {"HSE06": 2.15, "r²SCAN+rVV10": 1.98, "rev-vdW-DF2": 1.89}, "S-rich, with N from N₂ gas": {"HSE06": 5.07, "r²SCAN+rVV10": 4.75, "rev-vdW-DF2": 4.57}}, "energy_to_part_it_into_its_two_neutral_defects_eV": {"HSE06": 0.11, "r²SCAN+rVV10": 0.1, "rev-vdW-DF2": 0.09}, "charge_with_the_Fermi_level_at_mid_gap": {"HSE06": "0 or -1", "screened hybrid": "0 or -1", "r²SCAN+rVV10": "0 or -1", "rev-vdW-DF2": "0 or -1"}, "charges_stable_within_the_gap": {"HSE06": [0, -1], "screened hybrid": [1, 0, -1]}, "charge_transition_levels": [{"transition": "(+1/0)", "from_the_vacuum_eV": {"HSE06": -6.39, "screened hybrid": -6.37, "r²SCAN+rVV10": -6.26, "rev-vdW-DF2": -6.27, "r²SCAN+rVV10 with spin–orbit coupling": -6.25, "r²SCAN+rVV10 in the large cell": -6.27}, "above_the_valence_band_eV": {"HSE06": -0.01, "screened hybrid": 0.29, "r²SCAN+rVV10": -0.1, "rev-vdW-DF2": -0.11, "r²SCAN+rVV10 with spin–orbit coupling": -0.13, "r²SCAN+rVV10 in the large cell": -0.11}, "below_the_conduction_band_eV": {"HSE06": 2.23, "screened hybrid": 2.46, "r²SCAN+rVV10": 1.87, "rev-vdW-DF2": 1.83, "r²SCAN+rVV10 with spin–orbit coupling": 1.86, "r²SCAN+rVV10 in the large cell": 1.88}}, {"transition": "(0/-1)", "from_the_vacuum_eV": {"HSE06": -5.37, "screened hybrid": -5.37, "r²SCAN+rVV10": -5.34, "rev-vdW-DF2": -5.38, "r²SCAN+rVV10 with spin–orbit coupling": -5.33, "r²SCAN+rVV10 in the large cell": -5.34}, "above_the_valence_band_eV": {"HSE06": 1.01, "screened hybrid": 1.29, "r²SCAN+rVV10": 0.82, "rev-vdW-DF2": 0.78, "r²SCAN+rVV10 with spin–orbit coupling": 0.79, "r²SCAN+rVV10 in the large cell": 0.82}, "below_the_conduction_band_eV": {"HSE06": 1.21, "screened hybrid": 1.46, "r²SCAN+rVV10": 0.94, "rev-vdW-DF2": 0.95, "r²SCAN+rVV10 with spin–orbit coupling": 0.94, "r²SCAN+rVV10 in the large cell": 0.95}}], "agreement_of_the_methods": "HSE06, r²SCAN+rVV10 and rev-vdW-DF2 agree on the sign of the formation energy from the elements, and span 0.50 eV, or 10% of the largest. HSE06, screened hybrid, r²SCAN+rVV10 and rev-vdW-DF2 agree on its charge at mid-gap, though a level lies close to there. From the vacuum, the 4 functionals' (+1/0) levels span 0.13 eV, or 6% of HSE06's gap. From the vacuum, the 4 functionals' (0/-1) levels span 0.04 eV, or 2% of HSE06's gap.", "states": [{"charge": 1, "method": "HSE06", "net_spin_μB": 0, "structure": "One N lies 0.65 Å inwards and 0.06 Å sideways from a site of S, with 3 Mo at 1.94 and 1.98 (×2) Å. A site of S is empty, and around it Mo–Mo is 3.08 (×2) and 3.18 Å, against 3.15 Å in the perfect sheet. The two sites are 3.15 Å apart, in one plane of atoms.", "largest_moments_μB": ["Mo 0.14", "N -0.12", "Mo 0.12", "Mo -0.05"], "Bader_charges_e": ["N -1.13"], "one_electron_levels_in_the_gap_eV": {"HSE06": ["0.57: up, empty, 53% on Mo, 34% on S, 13% on N", "1.63: up, empty, 71% on Mo, 28% on S", "1.83: up, empty, 67% on Mo, 28% on S, 5% on N", "0.58: down, empty, 61% on Mo, 32% on S, 6% on N", "1.85: down, empty, 71% on Mo, 28% on S", "1.94: down, empty, 69% on Mo, 27% on S"], "r²SCAN+rVV10 with spin–orbit coupling": ["0.26 (×2): empty", "1.27 (×2): empty", "1.37 (×2): empty"]}, "charge_correction_eV": 0.74, "nearest_atoms": ["N 0.77 -1.34 0.81", "Mo -0.68 -0.49 -0.16", "Mo 2.28 -0.50 -0.16", "Mo 0.81 -3.11 -0.10", "Mo -2.31 2.24 -0.10", "Mo 0.78 2.23 -0.13", "S 0.78 -1.40 -1.83", "S 2.25 1.27 1.44", "S -2.23 -1.33 1.44", "S -3.82 1.34 1.49", "S 3.86 -1.37 1.46", "S 0.77 3.99 1.47", "S -2.30 4.01 1.48", "S -0.74 -4.05 1.49", "S 2.36 -4.06 1.48", "S -0.78 1.35 -1.66"], "next_states_found": [{"higher_by_eV": {"HSE06": 0.08}, "net_spin_μB": 2, "structure": "One N lies 0.64 Å inwards from a site of S, with 3 Mo at 1.94 and 1.98 (×2) Å. A site of S is empty, and around it Mo–Mo is 3.14, 3.18 and 3.28 Å, against 3.15 Å in the perfect sheet. The two sites are 3.15 Å apart, in one plane of atoms."}]}, {"charge": 0, "method": "HSE06", "net_spin_μB": 1, "structure": "One N lies 0.63 Å inwards and 0.07 Å sideways from a site of S, with 3 Mo at 1.93 and 2.00 (×2) Å. A site of S is empty, and around it Mo–Mo is 3.05 (×2) and 3.18 Å, against 3.15 Å in the perfect sheet. The two sites are 3.15 Å apart, in one plane of atoms.", "largest_moments_μB": ["Mo 0.33", "N 0.22", "Mo -0.14", "Mo 0.10", "Mo 0.08"], "Bader_charges_e": ["N -1.14"], "one_electron_levels_in_the_gap_eV": {"HSE06": ["0.17: up, filled, 58% on Mo, 35% on S, 7% on N", "1.76: up, empty, 72% on Mo, 26% on S", "2.00: up, empty, 68% on Mo, 29% on S", "0.03: down, filled, 67% on Mo, 29% on S", "0.86: down, empty, 55% on Mo, 32% on S, 13% on N", "1.98: down, empty, 70% on Mo, 28% on S", "2.11: down, empty, 70% on Mo, 26% on S"], "r²SCAN+rVV10 with spin–orbit coupling": ["0.02: filled", "0.18: filled", "0.46: empty", "1.29: empty", "1.44 (×2): empty", "1.53: empty"]}, "nearest_atoms": ["N 0.77 -1.33 0.82", "Mo -0.67 -0.50 -0.18", "Mo 2.29 -0.51 -0.18", "Mo 0.81 -3.12 -0.12", "Mo -2.29 2.23 -0.11", "Mo 0.76 2.21 -0.14", "S 0.79 -1.41 -1.84", "S 2.25 1.25 1.44", "S -2.23 -1.32 1.43", "S -3.81 1.33 1.48", "S 0.76 3.97 1.47", "S 3.85 -1.37 1.45", "S -2.29 3.99 1.48", "S -0.73 -4.04 1.49", "S 2.35 -4.05 1.48", "S -0.77 1.33 -1.69"]}, {"charge": -1, "method": "HSE06", "net_spin_μB": 0, "structure": "One N lies 0.60 Å inwards and 0.07 Å sideways from a site of S, with 3 Mo at 1.93, 2.00 and 2.03 Å. A site of S is empty, and around it Mo–Mo is 3.01, 3.06 and 3.18 Å, against 3.15 Å in the perfect sheet. The two sites are 3.15 Å apart, in one plane of atoms.", "Bader_charges_e": ["N -1.18"], "one_electron_levels_in_the_gap_eV": {"HSE06": ["0.10: filled, 65% on Mo, 30% on S, 5% on N", "0.47: filled, 57% on Mo, 33% on S, 10% on N", "2.08: empty, 73% on Mo, 27% on S", "2.14: empty, 69% on Mo, 26% on S"], "r²SCAN+rVV10 with spin–orbit coupling": ["0.10 (×2): filled", "0.41 (×2): filled", "1.55 (×2): empty", "1.61 (×2): empty"]}, "charge_correction_eV": 0.77, "nearest_atoms": ["N 0.77 -1.33 0.84", "Mo -0.65 -0.52 -0.19", "Mo 2.28 -0.51 -0.18", "Mo 0.80 -3.12 -0.13", "Mo -2.27 2.22 -0.12", "Mo 0.74 2.21 -0.14", "S 0.79 -1.42 -1.85", "S 2.23 1.25 1.44", "S -2.22 -1.31 1.43", "S -3.80 1.33 1.48", "S 0.75 3.96 1.47", "S 3.84 -1.37 1.45", "S -2.28 3.98 1.48", "S -0.72 -4.04 1.48", "S 2.34 -4.05 1.47", "S -0.77 1.30 -1.70"]}], "run_times": ["r²SCAN+rVV10 single point in our DFT code (48 atoms): 16 s on 4 vCPUs (AMD EPYC).", "r²SCAN+rVV10 rough relaxations of the search, up to eight in turn, in our DFT code, 19 runs (47 atoms): 50 to 1,105 s each on 4 vCPUs (AMD EPYC, Intel Xeon).", "relaxations with a learned potential, and not DFT (47 atoms): 7 s on one shared H100.", "relaxations with the learned potential PET-MAD, and not DFT (47 atoms): 175 s on 16 vCPUs (AMD EPYC).", "r²SCAN+rVV10 single point in our DFT code, 6 runs (107 to 108 atoms): 28 to 244 s each on 16 vCPUs (AMD EPYC, Intel Xeon).", "r²SCAN+rVV10 relaxation in our DFT code, 8 runs (107 atoms): 72 to 267 s each on 16 vCPUs (AMD EPYC, Intel Xeon).", "HSE06 single point in our DFT code (108 atoms): 13 s on one H200.", "HSE06 relaxation in our DFT code, 5 runs (107 atoms): 185 to 1,223 s each on 16 vCPUs (AMD EPYC, Intel Xeon).", "HSE06 relaxation in our DFT code (107 atoms): 21 s on one H200.", "HSE06 search for a lower electronic state in our DFT code, 3 runs (107 atoms): 40 to 93 s each on one H200.", "r²SCAN+rVV10 search for a lower electronic state in our DFT code, 4 runs (107 atoms): 175 to 612 s each on 16 vCPUs (AMD EPYC, Intel Xeon).", "screened hybrid single point in our DFT code (108 atoms): 24 s on one H200.", "screened hybrid single point with a search for a lower electronic state in our DFT code (107 atoms): 141 s on one H100.", "rev-vdW-DF2 single point in our DFT code (108 atoms): 30 s on 16 vCPUs (AMD EPYC).", "rev-vdW-DF2 relaxation with a search for a lower electronic state in our DFT code, 4 runs (107 atoms): 50 to 386 s each on 16 vCPUs (AMD EPYC, Intel Xeon).", "r²SCAN+rVV10 spin–orbit single point in our DFT code (108 atoms): 11 s on one H200.", "r²SCAN+rVV10 spin–orbit single point with a search for a lower electronic state in our DFT code, 3 runs (107 atoms): 15 to 30 s each on one H200.", "r²SCAN+rVV10 single point in our DFT code (243 atoms): 13 s on one H100.", "r²SCAN+rVV10 relaxation in our DFT code, 3 runs (242 atoms): 14 to 22 s each on one H200.", "screened hybrid single point with a search for a lower electronic state in our DFT code, 2 runs (107 atoms): 39 to 89 s each on one H200.", "HSE06 search for a lower electronic state in our DFT code (107 atoms): 1,730 s on 32 vCPUs (Intel Xeon).", "screened hybrid single point with a search for a lower electronic state in our DFT code (107 atoms): 3,780 s on 32 vCPUs (Intel Xeon).", "r²SCAN+rVV10 spin–orbit single point with a search for a lower electronic state in our DFT code (107 atoms): 1,094 s on 32 vCPUs (AMD EPYC 9755).", "r²SCAN+rVV10 relaxation in our DFT code (242 atoms): 548 s on 32 vCPUs (Intel Xeon)."]}